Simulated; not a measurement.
{"formula": "Sr2SnO4", "space_group": "P4_2/ncm", "property": "band gap", "method": {"name": "HSE06, without phonons or spin–orbit coupling, but for the values that name the coupling", "program": "dft"}, "notes": ["The change that spin–orbit coupling makes to the gap is from HSE06 made self-consistent with it."], "structure": {"origin_choice": 2, "cell": {"a": 5.772, "c": 12.501}, "sites": [["Sr", "8i", 0.0117, 0.0117, 0.1468], ["Sn", "4c", 0, 0, 0.5], ["O", "4a", 0.75, 0.25, 0], ["O", "4e", 0.25, 0.25, 0.4752], ["O", "8i", 0.0365, 0.0365, 0.6628]], "relaxed_in": "r²SCAN", "starting_structure": "a calculated one from the Materials Project"}, "values": {"band_gap_eV": 4.57, "gap_type": "direct", "valence_top_at": "Γ", "conduction_bottom_at": "Γ", "least_direct_gap_eV": 4.57, "band_gap_with_spin_orbit_eV": 4.58, "least_direct_gap_with_spin_orbit_eV": 4.58}, "measured": ["Measured on Sr2SnO4 (Cmce): optical gap 4.6 eV (roughly, at an unstated temperature, by optical absorption)."], "ground_state": {"method": "r²SCAN", "program": "dft", "energy_above_hull_meV_per_atom": 0, "band_gap_eV": 3.62, "band_gap_with_spin_orbit_eV": 3.63, "magnetic_order": "none"}, "notes_on_the_results": {"on_the_method": {"known_error": "In our tests on crystals other than halides to which it gave 4 to 6 eV, HSE06 missed 14 measured band gaps by 0.4 eV on average, nearly always too narrow, and 28 edges of absorption by as much, either way."}}, "run_times": {"this_property": ["HSE06 single point with band energies (28 atoms, 16 k-points, bands at 1 k-point): 1.9 min on 16 vCPUs (AMD EPYC).", "HSE06 single point (28 atoms, 8 k-points): 41 s on 16 vCPUs (AMD EPYC).", "HSE06+SOC single point (28 atoms, 8 k-points): 3.5 min on 16 vCPUs (AMD EPYC).", "Together these used 97 vCPU-minutes."]}}